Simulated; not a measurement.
{"formula": "RbZr2(PO4)3", "space_group": "R-3c", "property": "point defect", "of": {"defect": "interstitial O"}, "method": {"name": "r²SCAN supercell at one k-point, searched from several starting structures in PBEsol, corrected for its size, and set against HSE06's band edges", "program": "VASP 6.6.1, with our DFT code for the band edges and the permittivity, and pydefect 0.10.1 for the correction"}, "notes": ["Charges from +2 to −2 were calculated, in a supercell of 108 atoms whose images lie 9.6 Å apart. There, at one mean-value k-point, away from Γ, VASP relaxed 17 defect structures with PBEsol, and then, with r²SCAN, the best at each charge that the defect held. A relaxation stops, often at its first step in the second functional, once it is predicted to gain under 4 meV more in the first or 8 meV in the second, and that gain is counted. One that runs out of steps may have up to 50 meV left. The size correction (after Kumagai and Oba) uses a static permittivity of 9.5 to 9.7 by axis.", "The remaining notes are on the crystal's structure and ground state.", "The gap in r²SCAN is typically 20 to 30% too narrow, by our tests."], "caution": "Some of these results are doubtful; see the notes after them.", "values": {"host_band_gap_eV": 6.33, "stable_charges": [1, 0, -1, -2], "transition_levels": [{"charges": "+1/0", "above_valence_band_eV": 1.18, "below_conduction_band_eV": 5.14}, {"charges": "0/-1", "above_valence_band_eV": 2.82, "below_conduction_band_eV": 3.51}, {"charges": "-1/-2", "above_valence_band_eV": 3.69, "below_conduction_band_eV": 2.63}], "formation_energy_with_fermi_level_at_valence_band_top_eV": {"+1": 1.89, "0": 3.08, "-1": 5.89, "-2": 9.59}, "formation_energy_with_fermi_level_in_mid_gap_eV": 2.73, "growth_for_these_energies": {"favours_the_defect": "most", "chemical_potentials_from_elements_at_0_K_eV": {"O": -1.1}, "in_equilibrium_with": ["O₂ gas at 1000 K and 1 bar"]}, "opposite_growth": {"chemical_potentials_from_elements_at_0_K_eV": {"O": -3.65}, "in_equilibrium_with": ["solid Rb₂Zr(PO₄)₂ from OQMD", "solid ZrO₂ from the Materials Project", "solid RbP₇ (structure by analogy)"], "adds_to_formation_energy_eV": 2.55}, "unpaired_electrons": {"+1": 1, "0": 0, "-1": 1, "-2": 0}}, "structure": {"cell": {"a": 8.707, "c": 24.529}, "sites": [["Rb", "6b", 0, 0, 0], ["Zr", "12c", 0, 0, 0.1511], ["P", "18e", 0.2848, 0, 0.25], ["O", "36f", 0.0262, 0.2017, 0.9004], ["O", "36f", 0.0548, 0.2143, 0.2009]], "relaxed_in": "r²SCAN", "starting_structure": "a calculated one from the Materials Cloud three-dimensional crystals database, as copied in the data set Massive Atomic Diversity"}, "ground_state": {"method": "r²SCAN", "program": "our DFT code", "energy_above_hull_meV_per_atom": 0, "magnetic_order": "none"}, "notes_on_the_results": {"notes": ["Aligned by the mean electrostatic potential, HSE06's valence-band top lies 0.81 eV below r²SCAN's, and its conduction-band bottom 0.38 eV above r²SCAN's, whose gap is 5.13 eV with the supercell's settings. Unless it is said below, a deep level stays put while those edges move, so its depth changes by that edge's shift.", "At a charge of −2, it has 1 Zr at 1.81 Å, and 2 O atoms have moved 0.6 to 0.8 Å away from it. At a charge of −1, with one unpaired electron and 77% of the atoms' spin on one O, it has 1 Zr at 2.02 Å and 2 O at 2.22 to 2.43 Å. At a charge of 0, it has 1 O at 1.50 Å. At a charge of +1, with one unpaired electron and 61% of the atoms' spin on one O, it has 1 O at 1.38 Å.", "From its element at 0 K, whatever else that would form, it costs 1.10 eV less.", "At a charge of 0 the defect can capture an electron from the conduction-band bottom, which frees 3.51 eV. Its luminescence isn't settled, since with the atoms held the charge of −1 didn't stay on the defect, so these numbers are only for information. The atoms then rearrange, by 12.9 amu^½ Å in mass-weighted distance, and give 3.52 eV to phonons, which is more than that, so it gives off no light. Of that relaxation, 0.20 eV is the correction for the cell's size, mostly for the ions' polarisation beyond it. The motion and its forces are only those within the cell. An atom moves by 1.5 Å or more, so that distance is too long if a like site lies nearer. By the forces that set off that motion, the phonons' mean energy is 10 meV, and so the Huang–Rhys factor is 354. The two states' parabolas cross 0.00 eV up, which is the classical barrier to capture without light. Any error in HSE06's gap passes into these energies.", "With the Fermi level at the valence-band top, the formation energy is 3.50 eV at a charge of +2. By these runs that charge is never stable, and in a larger cell the defect may not keep it.", "O₂ is taken as no richer than at 1000 K and 1 bar, and all else is at 0 K. With the Fermi level less than 1.53 eV below the conduction-band bottom its energy is below zero, so it would form until it had pushed the Fermi level back.", "Each charge's spin was chosen at a k-point that splits degenerate levels, and in PBEsol unless another came close there, so a higher one may be the true one. Only its likeliest places were calculated, so a lower one may have been missed. Only the nearest neighbours are listed, so longer bonds may be left out. HSE06 often makes so wide a gap too narrow, by a few tenths of an eV or, in the widest, by over 2 eV, so levels may lie further from one edge or both than is given, and one just inside the true gap may be missed. The edges' error also passes into the formation energies of charged states, and of those with a shallow or localised carrier."], "on_the_method": {"known_error": "This sort of defect wasn't checked systematically, but donors' levels deeper than 0.1 eV were 0.4 eV from measured ones on average, and anion vacancies' 0.6 eV; formation energies were 0.5 eV off for Schottky and Frenkel pairs, nearly all in halides, and a like calculation of neutral oxygen vacancies was 0.8 eV off."}}, "run_times": {"this_property": ["Our DFT code, r²SCAN single point (36 atoms, 25 k-points): 17 s on 4 vCPUs (Intel Xeon).", "Our DFT code, HSE06 single point with band energies (36 atoms, 16 k-points, bands at 2 k-points): 89 s on 16 vCPUs (AMD EPYC).", "Our DFT code, r²SCAN single point with band energies (36 atoms, 50 k-points, bands at 4 k-points): 13 s on 16 vCPUs (Intel Xeon).", "Our DFT code, r²SCAN DFPT Γ-point phonons, permittivity and Born charges with their ground state (36 atoms, 25 k-points, further k-points of its own for the field's response): 81 s on 16 vCPUs (AMD EPYC).", "pydefect, finite-size charge corrections, 18 runs: 2 to 4 s each on 4 vCPUs, summing to 56 s.", "Its runs, timed or not, include those on the perfect crystal, and any on an element, but not those behind its hull of competing phases."]}}